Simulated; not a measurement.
{"formula": "Sc2O2S", "space_group": "P-3m1", "property": "elastic stiffness", "method": {"name": "r²SCAN, from the stresses under strains of about 1% with the atoms relaxed, at 0 K", "program": "dft", "known_error": "In our tests of r²SCAN on semiconductors and insulators without moments, the bulk modulus was typically 6% from the measured one (167 crystals), and the shear modulus 4%, mostly too high (57)."}, "notes": ["The constants are the independent ones, in Voigt's notation, with x along a and y in the plane of a and b.", "The first three moduli are a polycrystal's, as Hill's means of Reuss's and Voigt's bounds, and they give the sound speeds and the Debye temperature. The hydrostatic bulk modulus is a single crystal's, in the limit of zero pressure. The minimum conductivity is Cahill's estimate of what vibrations alone would carry in the same solid fully disordered, at high temperature, and isn't the crystal's.", "An elastically stable crystal can still have unstable vibrations.", "The remaining notes are on the crystal's structure and ground state.", "The gap in r²SCAN is typically 20 to 30% too narrow, by our tests."], "values": {"bulk_modulus_GPa": 149, "shear_modulus_GPa": 80.4, "young_modulus_GPa": 204, "poisson_ratio": 0.27, "elastically_stable": true, "elastic_constants_GPa": {"C11": 247, "C12": 104, "C13": 97.4, "C33": 252, "C44": 96.8, "C14": 19.1}, "density_g_per_cm3": 3.78, "hydrostatic_bulk_modulus_GPa": 149, "bulk_modulus_bounds_GPa": [149, 149], "shear_modulus_bounds_GPa": [77.9, 82.8], "universal_anisotropy_index": 0.32, "bulk_over_shear_modulus": 1.86, "young_moduli_along_x_y_z_GPa": [182, 182, 198], "linear_compressibilities_along_x_y_z_per_TPa": [2.23, 2.23, 2.25], "longitudinal_sound_speed_km_per_s": 8.23, "transverse_sound_speed_km_per_s": 4.61, "mean_sound_speed_km_per_s": 5.13, "debye_temperature_K": 641, "minimum_lattice_thermal_conductivity_W_per_m_K": 1.7}, "structure": {"cell": {"a": 3.531, "c": 6.257}, "sites": [["Sc", "2d", "1/3", "2/3", 0.2866], ["O", "2d", "1/3", "2/3", 0.6294], ["S", "1a", 0, 0, 0]], "relaxed_in": "r²SCAN", "starting_structure": "a calculated one from the Alexandria database"}, "ground_state": {"method": "r²SCAN", "program": "dft", "energy_above_hull_meV_per_atom": 7, "magnetic_order": "none"}, "notes_on_the_results": {"notes": ["The remaining notes are on the crystal's structure and ground state.", "The crystal lies 7 meV per atom above another structure of this formula, a measured one (COD 1537470) in space group P6_3/mmc."]}, "run_times": {"this_property": ["r²SCAN relaxation in a fixed cell for the elastic constants, 4 runs (5 atoms, 320 k-points, 4 steps): 12 to 13 s each on 4 vCPUs (AMD EPYC), summing to 50 s."]}}